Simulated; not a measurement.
{"formula": "ScZn3", "space_group": "Pnma", "property": "Bader charges", "method": {"name": "r²SCAN, with Bader's analysis of the density", "program": "our DFT code", "known_error": "In our tests on over 100 crystals, our DFT code's and VASP's mean charges of an element differed by 0.01 e in the median, and by about 0.3 e at most, in perchlorates, where our DFT code's match a calculation with all the electrons."}, "notes": ["Sites are numbered by element in the order of the structure's list, and are given only where an element's atoms differ by 0.05 e or more.", "A Bader charge is not an oxidation state: in a salt it's usually smaller, and in an alloy it also counts how the atoms share the space.", "Our own script averages the atoms' charges, and gives any maximum of the density on a bond between two like atoms of a non-metal or metalloid to those atoms.", "Electrons between the atoms, as in an electride, count as an atom's unless the density has a maximum there."], "caution": "The crystal's structure or ground state is in some doubt; see the notes after the results.", "values": {"mean_charges_e": {"Sc": 1.54, "Zn": -0.51}, "charges_of_unlike_sites_e": {"Zn1": -0.59, "Zn2": -0.57, "Zn3": -0.38}, "mean_basin_volumes_Å3": {"Sc": 12.0, "Zn": 17.6}}, "structure": {"cell": {"a": 6.467, "b": 4.158, "c": 9.636}, "sites": [["Sc", "4c", 0.2184, 0.25, 0.1673], ["Zn", "4c", 0.0778, 0.25, 0.8475], ["Zn", "4c", 0.2906, 0.25, 0.4594], ["Zn", "4c", 0.4617, 0.25, 0.9024]], "relaxed_in": "r²SCAN", "starting_structure": "a calculated one from the Alexandria database"}, "ground_state": {"method": "r²SCAN", "program": "our DFT code", "energy_above_hull_meV_per_atom": 0, "magnetic_order": "none"}, "notes_on_the_results": {"notes": ["The remaining notes are on the crystal's structure and ground state.", "Learned potentials relaxed some other structures of this formula and put them higher, and DFT didn't calculate them, so one may still be lower."]}, "run_times": {"this_property": ["Our DFT code, r²SCAN single point with Bader charges (16 atoms, 336 k-points): 20 s on 16 vCPUs (AMD EPYC)."]}}